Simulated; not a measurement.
{"title": "Infrared bands before and after a step. First ligand exchange, on Ge(100)-(2×1), with one OH and one H on each dimer, and every OH on the same side of the row: Hf(NMe₂)₄ binds at O–H and loses NMe₂ as HNMe₂", "sort": "first ligand exchange", "process": "Steps of this sort occur in a precursor's half-cycle of atomic layer deposition. These molecules and this surface are one of many combinations that were calculated for comparison, and need not be a working process.", "equation": "O–H* + Hf(NMe₂)₄ → O–Hf(NMe₂)₃* + HNMe₂", "notation": "A star marks what is bound to the surface. NMe₂ is dimethylamido.", "surface": "Ge(100)-(2×1), with one OH and one H on each dimer, and every OH on the same side of the row", "molecules": ["Hf(NMe₂)₄, tetrakis(dimethylamido)hafnium (TDMAH)", "HNMe₂, dimethylamine"], "series": [{"series": "on several surfaces: Hf(NMe₂)₄ binds at X–H and loses NMe₂ as HNMe₂", "what_changes": "the surface", "here": "Ge(100)-(2×1), with one OH and one H on each dimer, and every OH on the same side of the row"}, {"series": "on Ge(100)-(2×1), with one OH and one H on each dimer, and every OH on the same side of the row: M(NMe₂)₄ binds at O–H and loses NMe₂ as HNMe₂", "what_changes": "the central atom M", "here": "Hf"}, {"series": "on Ge(100)-(2×1), with one OH and one H on each dimer, and every OH on the same side of the row: HfL₄ binds at O–H and loses L as HL", "what_changes": "the ligand L", "here": "NMe₂"}], "method": {"structures": "The slab was cut from the bulk crystal, with 7 atomic layers and an H-capped back. The lowest 2 layers and their H are held. The best arrangements from annealing with the learned potential PET-MAD-S were at most 0.01 eV lower in DFT. The cell has r²SCAN+rVV10's own lattice constants. A learned potential (or in a few steps a rule) proposed the step's product, and r²SCAN+rVV10 in our DFT code relaxed it and the surface before the step. Lower forms may exist. The periodic cell is 11.31 by 11.31 Å at 90°, with about 10 Å of vacuum along z. For this record each method relaxed all but the 32 held atoms again, in that same cell, by our quasi-Newton optimiser on VASP's forces, to 0.015 eV/Å unless a doubt says otherwise.", "dft": "Plane-wave PAW DFT in VASP 6.6.1, with a cutoff of 520 eV, a 2×2 mesh of k-points shifted from Γ by 0.5 and 0.5 of a step, Gaussian smearing of 0.01 eV, a dipole correction, and no spin unless a note says so. The slab's Ge has no semicore shells, but for some or all of the atoms that move. A value is r²SCAN+rVV10's unless it names another method.", "vibrations": "Each method's force constants are from central differences of its forces, at ±0.03 Å, or ±0.015 Å for an H on C, N, O, F or another H. Only the atoms whose positions are listed move: the added and the reacting groups, some other groups whose bond to H the step stretches, shortens or turns, and some of the atoms that hold them. The others are held in place, and atoms that a translation of the slab relates share their constants.", "bands": "A band gathers nearby modes with one assignment, and gives their summed intensity and their mean wavenumber, weighted by the intensities of r²SCAN+rVV10's modes. Another method's modes, and those with every moving H replaced by D, are matched by overlap, and left out where that is poor. Modes under 300 cm⁻¹ aren't given, nor the slab's own, nor most that are dark because like groups move out of phase. A band's coupling is the kinetic energy that the held neighbours would have as free masses, as a share of its own. It's stated from 4%, where the band is less sure, and the band is left out from 8%, or from 30% for a ligand's own motion. Some that are given still lie among the slab's own phonons, and would mix with them.", "assignments": "Our code makes the assignments, by each bond's share of the potential energy and the bends' kinetic energies. Shares are rough for bends, and for bonds in a ring or a bridge, so a name with a share under half is unsure too. “On” lists a group's bonded neighbours, and a dash says nothing of a bond's order. Symmetric and antisymmetric compare a bridge's bonds to like atoms, and otherwise the like bonds of the atom that is named first. A skeletal bend changes the directions of the named atom's bonds to heavy atoms. Its share is scaled down above 1100 cm⁻¹, where such motion is mostly recoil. A group is called hydrogen-bonded if its H points towards a C, N, O or F within 2.2 Å, and weakly so within 2.6 Å. Those limits are 2.3 and 2.9 Å for a heavier chalcogen or halogen, and 1.8 and 2.05 Å for a hydride. A force constant is the Cartesian one between the bond's two atoms, along the bond, and not a valence one.", "intensities": "An intensity is the usual double-harmonic one, per mole of cells, for only the named directions of the field. The normal one is from the slope of the whole cell's dipole, so it includes the slab's screening, and is that for a field in the vacuum. That slope is found from the forces in fields of ±0.1 V/Å. The in-plane one sums both directions, from PBEsol's Born charges by perturbation theory, with no dipole correction. These are rough on so few k-points, and what their sum misses zero by is taken off the slab's own heavy atoms. ", "anharmonicity": "“With anharmonicity” is an estimate for stretches of H, which takes each bond as a Morse oscillator whose exponent is from DFT's forces at ±0.06 Å, with one exponent for all of a carbon's H. It's rough for hydrogen-bonded groups."}, "known_errors": ["Against 31 measured bands of groups on semiconductors, r²SCAN+rVV10's wavenumbers (with anharmonicity for stretches of H, and otherwise harmonic) are a median 0.6% off, or 12 cm⁻¹, with 12 too high. 30 are within 6%, and the worst is 7% off. Of 23 differences of 20 cm⁻¹ or more between like bands, 23 have the right sign, and their median error is 30%. That passed our marks, which were a median of 2.5%, nine in ten within 6%, four signs in five, and differences to 50%.", "Intensities weren't checked on surfaces. In 21 measured bands of 8 small gases, r²SCAN+rVV10's are a median 18% off, and lie between 0.7 and 1.6 times the measured ones, which are themselves unsure by 10 to 20%.", "The former's intensities of over 10 km/mol changed by a median of under 1% (at most 87%).", "The former's intensities of over 10 km/mol changed by a median 3% (at most 25%).", "Wavenumbers are unscaled, and are for this one structure at rest, with its periodic images moving in phase. Overtones, Fermi resonances, line widths, temperature, other conformers and sites, and coupling to groups that are held are all left out."], "before_the_step": {"moving_atoms": "Ge₃H₃O₂", "modes_given": "9 of 24", "bands": [{"assignment": "O–H stretch of OH on Ge", "at": "O81 O83", "modes": 2, "harmonic_per_cm": {"r²SCAN+rVV10": 3758, "rev-vdW-DF2": 3622, "PBEsol": 3654}, "range_per_cm": [3755, 3762], "with_anharmonicity_per_cm": 3570, "harmonic_with_D_per_cm": 2736, "bond_Å": {"r²SCAN+rVV10": 0.965, "rev-vdW-DF2": 0.976, "PBEsol": 0.976}, "force_constant_eV_per_Å2": 48.8}, {"assignment": "Ge–H stretch of GeH on three Ge", "at": "Ge53", "modes": 1, "harmonic_per_cm": {"r²SCAN+rVV10": 2067, "rev-vdW-DF2": 1976, "PBEsol": 2007}, "with_anharmonicity_per_cm": 1987, "harmonic_with_D_per_cm": 1472, "bond_Å": {"r²SCAN+rVV10": 1.539, "rev-vdW-DF2": 1.555, "PBEsol": 1.548}, "force_constant_eV_per_Å2": 15.2}, {"assignment": "bend of OH on Ge", "at": "O81 O83", "modes": 2, "harmonic_per_cm": {"r²SCAN+rVV10": 950, "rev-vdW-DF2": 915, "PBEsol": 911}, "range_per_cm": [936, 955], "harmonic_with_D_per_cm": 701}, {"assignment": "Ge–O stretch of OH on Ge", "at": "O81 O83", "modes": 2, "harmonic_per_cm": {"r²SCAN+rVV10": 651, "rev-vdW-DF2": 612, "PBEsol": 631}, "range_per_cm": [642, 652], "harmonic_with_D_per_cm": 640, "bond_Å": {"r²SCAN+rVV10": 1.805, "rev-vdW-DF2": 1.823, "PBEsol": 1.807}, "force_constant_eV_per_Å2": 18.8}, {"assignment": "bend of GeH on three Ge", "at": "Ge53", "modes": 2, "harmonic_per_cm": {"r²SCAN+rVV10": 548, "rev-vdW-DF2": 509, "PBEsol": 519}, "range_per_cm": [530, 555], "harmonic_with_D_per_cm": 391, "normal_intensity_km_per_mol": {"r²SCAN+rVV10": 0.4, "rev-vdW-DF2": 0.4, "PBEsol": 0.3}}], "agreement": "rev-vdW-DF2's wavenumbers lie a mean 5.0% below r²SCAN+rVV10's, and it agrees on the order of 1 of 1 pair of bands 20 to 200 cm⁻¹ apart. PBEsol's wavenumbers lie a mean 3.6% below r²SCAN+rVV10's, and it agrees on the order of 1 of 1 pair of bands 20 to 200 cm⁻¹ apart.", "positions_Å": "Ge53 10.80 6.17 14.05; Ge55 11.85 10.77 14.03; Ge56 14.69 13.61 14.02; H79 11.17 5.81 15.50; O81 11.44 11.34 15.69; H82 10.80 10.75 16.11; O83 14.33 14.24 15.68; H84 13.74 13.64 16.16"}, "after_the_step": {"moving_atoms": "HfGe₃C₆H₂₀N₃O₂", "modes_given": "69 of 105", "bands": [{"assignment": "O–H stretch of hydrogen-bonded OH on Ge", "at": "O83", "modes": 1, "harmonic_per_cm": {"r²SCAN+rVV10": 3128, "rev-vdW-DF2": 3065, "PBEsol": 2980}, "with_anharmonicity_per_cm": 2820, "harmonic_with_D_per_cm": 2286, "bond_Å": {"r²SCAN+rVV10": 0.994, "rev-vdW-DF2": 1.004, "PBEsol": 1.01}, "force_constant_eV_per_Å2": 35.1, "hydrogen_bond": "1.83 Å from H to N"}, {"assignment": "antisymmetric C–H stretch of CH₃ on N", "at": "C86 C106 C113", "modes": 3, "harmonic_per_cm": {"r²SCAN+rVV10": 3076, "rev-vdW-DF2": 2997, "PBEsol": 3012}, "range_per_cm": [3070, 3080], "with_anharmonicity_per_cm": 2942, "harmonic_with_D_per_cm": 2276, "normal_intensity_km_per_mol": {"r²SCAN+rVV10": 5.0, "rev-vdW-DF2": 2.9, "PBEsol": 2.9}, "in_plane_intensity_km_per_mol": {"PBEsol": 45}, "bond_Å": {"r²SCAN+rVV10": 1.094, "rev-vdW-DF2": 1.102, "PBEsol": 1.104}, "force_constant_eV_per_Å2": 29.6}, {"assignment": "antisymmetric C–H stretch of CH₃ on N", "at": "C86 C88 C104 C106 C113 C115", "modes": 9, "harmonic_per_cm": {"r²SCAN+rVV10": 2990, "rev-vdW-DF2": 2909, "PBEsol": 2924}, "range_per_cm": [2970, 3019], "with_anharmonicity_per_cm": 2856, "harmonic_with_D_per_cm": 2214, "normal_intensity_km_per_mol": {"r²SCAN+rVV10": 72, "rev-vdW-DF2": 76, "PBEsol": 95}, "in_plane_intensity_km_per_mol": {"PBEsol": 400}, "bond_Å": {"r²SCAN+rVV10": 1.101, "rev-vdW-DF2": 1.109, "PBEsol": 1.111}, "force_constant_eV_per_Å2": 27.6}, {"assignment": "symmetric C–H stretch of CH₃ on N", "at": "C86 C88 C104 C106 C113 C115", "modes": 6, "harmonic_per_cm": {"r²SCAN+rVV10": 2931, "rev-vdW-DF2": 2853, "PBEsol": 2864}, "range_per_cm": [2921, 2940], "by_field_per_cm": {"normal": 2937, "in_plane": 2929}, "with_anharmonicity_per_cm": 2796, "harmonic_with_D_per_cm": 2103, "normal_intensity_km_per_mol": {"r²SCAN+rVV10": 150, "rev-vdW-DF2": 140, "PBEsol": 160}, "in_plane_intensity_km_per_mol": {"PBEsol": 700}, "bond_Å": {"r²SCAN+rVV10": 1.101, "rev-vdW-DF2": 1.11, "PBEsol": 1.111}, "force_constant_eV_per_Å2": 27.4}, {"assignment": "Ge–H stretch of GeH on three Ge", "at": "Ge53", "modes": 1, "harmonic_per_cm": {"r²SCAN+rVV10": 2090, "rev-vdW-DF2": 2005, "PBEsol": 2008}, "with_anharmonicity_per_cm": 2010, "harmonic_with_D_per_cm": 1488, "bond_Å": {"r²SCAN+rVV10": 1.536, "rev-vdW-DF2": 1.551, "PBEsol": 1.548}, "force_constant_eV_per_Å2": 15.4}, {"assignment": "antisymmetric deformation of CH₃ on N", "at": "C86 C88 C104 C106 C113 C115", "modes": 12, "harmonic_per_cm": {"r²SCAN+rVV10": 1480, "rev-vdW-DF2": 1436, "PBEsol": 1416}, "range_per_cm": [1441, 1508], "by_field_per_cm": {"normal": 1484, "in_plane": 1479}, "harmonic_with_D_per_cm": 1063, "normal_intensity_km_per_mol": {"r²SCAN+rVV10": 18, "rev-vdW-DF2": 19, "PBEsol": 24}, "in_plane_intensity_km_per_mol": {"PBEsol": 91}}, {"assignment": "umbrella of CH₃ on N", "at": "C86 C88 C104 C106 C113 C115", "modes": 6, "harmonic_per_cm": {"r²SCAN+rVV10": 1442, "rev-vdW-DF2": 1403, "PBEsol": 1379}, "range_per_cm": [1421, 1456], "harmonic_with_D_per_cm": 1089, "normal_intensity_km_per_mol": {"r²SCAN+rVV10": 3.2, "rev-vdW-DF2": 1.8, "PBEsol": 3.0}, "in_plane_intensity_km_per_mol": {"PBEsol": 22}}, {"assignment": "rock of CH₃ on N", "at": "C86 C88 C104 C106 C113 C115", "share_percent": 65, "mixed_with": "antisymmetric deformation of CH₃ on N (16%)", "modes": 3, "harmonic_per_cm": {"r²SCAN+rVV10": 1276, "rev-vdW-DF2": 1237, "PBEsol": 1230}, "range_per_cm": [1265, 1282], "by_field_per_cm": {"normal": 1282, "in_plane": 1275}, "normal_intensity_km_per_mol": {"r²SCAN+rVV10": 20, "rev-vdW-DF2": 12, "PBEsol": 16}, "in_plane_intensity_km_per_mol": {"PBEsol": 150}}, {"assignment": "antisymmetric N–C stretch of CH₃ on N", "at": "C86 C88 C104 C106 C113 C115", "share_percent": 73, "modes": 3, "harmonic_per_cm": {"r²SCAN+rVV10": 1174, "rev-vdW-DF2": 1145, "PBEsol": 1172}, "range_per_cm": [1170, 1181], "normal_intensity_km_per_mol": {"r²SCAN+rVV10": 65, "rev-vdW-DF2": 53, "PBEsol": 41}, "in_plane_intensity_km_per_mol": {"PBEsol": 96}, "bond_Å": {"r²SCAN+rVV10": 1.45, "rev-vdW-DF2": 1.456, "PBEsol": 1.448}, "force_constant_eV_per_Å2": 20.4}, {"assignment": "rock of CH₃ on N", "at": "C86 C88 C104 C106 C113 C115", "modes": 3, "harmonic_per_cm": {"r²SCAN+rVV10": 1156, "rev-vdW-DF2": 1118, "PBEsol": 1105}, "range_per_cm": [1151, 1162], "harmonic_with_D_per_cm": 927, "normal_intensity_km_per_mol": {"r²SCAN+rVV10": 1.9, "rev-vdW-DF2": 2.6, "PBEsol": 2.4}, "in_plane_intensity_km_per_mol": {"PBEsol": 37}}, {"assignment": "bend of OH on Ge", "at": "O83", "share_percent": 58, "mixed_with": "antisymmetric N–C stretch of CH₃ on N (17%); rock of CH₃ on N (15%)", "modes": 1, "harmonic_per_cm": {"r²SCAN+rVV10": 1132, "rev-vdW-DF2": 1067, "PBEsol": 1066}}, {"assignment": "rock of CH₃ on N", "at": "C86 C88 C104 C106 C113 C115", "mixed_with": "antisymmetric N–C stretch of CH₃ on N (10%)", "modes": 6, "harmonic_per_cm": {"r²SCAN+rVV10": 1081, "rev-vdW-DF2": 1048, "PBEsol": 1037}, "range_per_cm": [1078, 1115], "harmonic_with_D_per_cm": 836, "normal_intensity_km_per_mol": {"r²SCAN+rVV10": 8.8, "rev-vdW-DF2": 12, "PBEsol": 5.2}, "in_plane_intensity_km_per_mol": {"PBEsol": 15}}, {"assignment": "symmetric N–C stretch of CH₃ on N", "at": "C86 C88 C104 C106 C113 C115", "share_percent": 73, "modes": 3, "harmonic_per_cm": {"r²SCAN+rVV10": 959, "rev-vdW-DF2": 936, "PBEsol": 953}, "range_per_cm": [948, 983], "harmonic_with_D_per_cm": 829, "normal_intensity_km_per_mol": {"r²SCAN+rVV10": 27, "rev-vdW-DF2": 8.4, "PBEsol": 7.8}, "in_plane_intensity_km_per_mol": {"PBEsol": 360}, "bond_Å": {"r²SCAN+rVV10": 1.452, "rev-vdW-DF2": 1.457, "PBEsol": 1.449}, "force_constant_eV_per_Å2": 20.2}, {"assignment": "Ge–O stretch of O on Ge and Hf", "at": "O81", "share_percent": 50, "mixed_with": "Hf–O stretch of O on Ge and Hf (44%)", "modes": 1, "harmonic_per_cm": {"r²SCAN+rVV10": 869, "rev-vdW-DF2": 834, "PBEsol": 845}, "harmonic_with_D_per_cm": 880, "bond_Å": {"r²SCAN+rVV10": 1.773, "rev-vdW-DF2": 1.786, "PBEsol": 1.775}, "force_constant_eV_per_Å2": 19.3}, {"assignment": "torsion of OH on Ge", "at": "O83", "modes": 1, "harmonic_per_cm": {"r²SCAN+rVV10": 786, "rev-vdW-DF2": 744, "PBEsol": 788}, "harmonic_with_D_per_cm": 573, "normal_intensity_km_per_mol": {"r²SCAN+rVV10": 0.1, "rev-vdW-DF2": 0.1, "PBEsol": 0.2}}, {"assignment": "Ge–O stretch of OH on Ge", "at": "O83", "modes": 1, "harmonic_per_cm": {"r²SCAN+rVV10": 682, "rev-vdW-DF2": 645, "PBEsol": 668}, "harmonic_with_D_per_cm": 674, "bond_Å": {"r²SCAN+rVV10": 1.789, "rev-vdW-DF2": 1.803, "PBEsol": 1.785}, "force_constant_eV_per_Å2": 19.5}, {"assignment": "bend of GeH on three Ge", "at": "Ge53", "modes": 1, "harmonic_per_cm": {"r²SCAN+rVV10": 601, "rev-vdW-DF2": 531, "PBEsol": 526}, "harmonic_with_D_per_cm": 426, "normal_intensity_km_per_mol": {"r²SCAN+rVV10": 0.8, "rev-vdW-DF2": 0.8, "PBEsol": 0.4}}, {"assignment": "antisymmetric Hf–N stretch of N on two C and Hf", "at": "N105", "share_percent": 50, "mixed_with": "rock of CH₃ on N (29%); symmetric N–C stretch of CH₃ on N (19%)", "modes": 1, "harmonic_per_cm": {"r²SCAN+rVV10": 544, "rev-vdW-DF2": 529, "PBEsol": 528}, "harmonic_with_D_per_cm": 483, "normal_intensity_km_per_mol": {"r²SCAN+rVV10": 0.0, "rev-vdW-DF2": 1.4, "PBEsol": 1.4}, "bond_Å": {"r²SCAN+rVV10": 2.019, "rev-vdW-DF2": 2.03, "PBEsol": 2.019}, "force_constant_eV_per_Å2": 19.6}, {"assignment": "bend of GeH on three Ge", "at": "Ge53", "modes": 1, "harmonic_per_cm": {"r²SCAN+rVV10": 537, "rev-vdW-DF2": 494, "PBEsol": 506}, "harmonic_with_D_per_cm": 383, "normal_intensity_km_per_mol": {"r²SCAN+rVV10": 0.7, "rev-vdW-DF2": 0.0, "PBEsol": 1.2}}, {"assignment": "Hf–N stretch of N on two C and Hf", "at": "N87 N114", "share_percent": 47, "mixed_with": "rock of CH₃ on N (20%); symmetric N–C stretch of CH₃ on N (16%)", "modes": 2, "harmonic_per_cm": {"r²SCAN+rVV10": 514, "rev-vdW-DF2": 506, "PBEsol": 499}, "range_per_cm": [508, 538], "by_field_per_cm": {"normal": 528, "in_plane": 513}, "harmonic_with_D_per_cm": 454, "bond_Å": {"r²SCAN+rVV10": 2.046, "rev-vdW-DF2": 2.058, "PBEsol": 2.048}, "force_constant_eV_per_Å2": 17.3}, {"assignment": "skeletal bend at Hf on three N and O", "at": "Hf85", "share_percent": 22, "mixed_with": "torsion of CH₃ on N (18%); skeletal bend at N on two C and Hf (17%)", "modes": 1, "harmonic_per_cm": {"r²SCAN+rVV10": 343, "rev-vdW-DF2": 317, "PBEsol": 309}, "harmonic_with_D_per_cm": 298}, {"assignment": "Ge–O stretch of O on Ge and Hf", "at": "O81", "share_percent": 32, "mixed_with": "Hf–O stretch of O on Ge and Hf (28%)", "modes": 1, "harmonic_per_cm": {"r²SCAN+rVV10": 335, "rev-vdW-DF2": 311, "PBEsol": 319}, "harmonic_with_D_per_cm": 333, "bond_Å": {"r²SCAN+rVV10": 1.773, "rev-vdW-DF2": 1.786, "PBEsol": 1.775}, "force_constant_eV_per_Å2": 19.3}, {"assignment": "torsion of CH₃ on N", "at": "C106 C115", "share_percent": 59, "mixed_with": "skeletal bend at Hf on three N and O (22%)", "modes": 2, "harmonic_per_cm": {"r²SCAN+rVV10": 309, "rev-vdW-DF2": 282, "PBEsol": 271}, "range_per_cm": [303, 314], "harmonic_with_D_per_cm": 265, "normal_intensity_km_per_mol": {"r²SCAN+rVV10": 2.3, "rev-vdW-DF2": 0.1, "PBEsol": 0.0}, "in_plane_intensity_km_per_mol": {"PBEsol": 42}}], "agreement": "rev-vdW-DF2's wavenumbers lie a mean 4.4% below r²SCAN+rVV10's, and it agrees on the order of 39 of 40 pairs of bands 20 to 200 cm⁻¹ apart. PBEsol's wavenumbers lie a mean 4.3% below r²SCAN+rVV10's, and it agrees on the order of 38 of 40 pairs of bands 20 to 200 cm⁻¹ apart."}, "difference_spectrum": {"about": "r²SCAN+rVV10's harmonic spectrum of the moving groups alone, after the step less before, for a field along the normal, with Gaussian lines 20 cm⁻¹ wide at half height. These are its largest peaks above 1030 cm⁻¹ that come from the bands given, each as the km/mol of one line of the same height. A band that only shifts makes a loss beside a gain, though one of the two can be too low or too weak to be listed. Gases aren't included. Nor are any groups that were held, whose intensities can change by as much or more, as an adsorbate screens or turns them.", "peaks": [{"per_cm": 3759, "mostly": "O–H stretch of OH on Ge"}, {"per_cm": 3128, "mostly": "O–H stretch of hydrogen-bonded OH on Ge"}, {"per_cm": 3015, "gain": 27, "mostly": "antisymmetric C–H stretch of CH₃ on N"}, {"per_cm": 2971, "gain": 42, "mostly": "antisymmetric C–H stretch of CH₃ on N"}, {"per_cm": 2938, "mostly": "symmetric C–H stretch of CH₃ on N"}, {"per_cm": 2091, "mostly": "Ge–H stretch of GeH on three Ge"}, {"per_cm": 2067, "mostly": "Ge–H stretch of GeH on three Ge"}, {"per_cm": 1485, "gain": 11, "mostly": "antisymmetric deformation of CH₃ on N"}, {"per_cm": 1282, "gain": 19, "mostly": "rock of CH₃ on N"}, {"per_cm": 1176, "gain": 55, "mostly": "antisymmetric N–C stretch of CH₃ on N"}, {"per_cm": 1133, "mostly": "bend of OH on Ge"}, {"per_cm": 1079, "gain": 8.5, "mostly": "rock of CH₃ on N"}], "held_groups": "By PBEsol's forces in fields of ±0.1 V/Å, and with each bond as a local mode, the held bonds' stretches' summed normal intensity goes from 56 to 48 km/mol for 3 Ge–H and from 30 to 14 km/mol for 2 O–H."}, "notes": ["In PBEsol's structure after the step, bonds point up to 28° away from their directions in r²SCAN+rVV10's (most of all N114–C115), so the two methods' values are for different conformers."], "run_times": ["r²SCAN+rVV10 relaxation in VASP, after a rough warm-up in PBEsol, 2 runs (84 to 111 atoms): 1,614 to 3,943 s each on 32 vCPUs (AMD EPYC).", "r²SCAN+rVV10 force constants and dipole derivatives by finite differences in VASP, after a rough warm-up in PBEsol, 16 runs (84 to 111 atoms): 1,348 to 16,577 s each on 32 vCPUs (AMD EPYC, Intel Xeon).", "r²SCAN+rVV10 forces in two fields along the normal in VASP, after a rough warm-up in PBEsol, 2 runs (84 to 111 atoms): 785 to 1,180 s each on 32 vCPUs (AMD EPYC).", "rev-vdW-DF2 relaxation in VASP, after a rough warm-up in PBEsol, 2 runs (84 to 111 atoms): 932 to 8,317 s each on 16 vCPUs (Intel Xeon).", "rev-vdW-DF2 force constants and dipole derivatives by finite differences in VASP, after a rough warm-up in PBEsol, 11 runs (84 to 111 atoms): 1,254 to 18,722 s each on 16 vCPUs (AMD EPYC, Intel Xeon).", "rev-vdW-DF2 forces in two fields along the normal in VASP, after a rough warm-up in PBEsol, 2 runs (84 to 111 atoms): 659 to 1,062 s each on 16 vCPUs (AMD EPYC, Intel Xeon).", "PBEsol relaxation in VASP, after a rough warm-up in PBEsol, 2 runs (84 to 111 atoms): 357 to 8,099 s each on 16 vCPUs (AMD EPYC).", "PBEsol force constants and dipole derivatives by finite differences in VASP, after a rough warm-up in PBEsol, 11 runs (84 to 111 atoms): 654 to 12,707 s each on 16 vCPUs (AMD EPYC, Intel Xeon).", "PBEsol Born charges by perturbation theory in VASP, after a rough warm-up in PBEsol, 2 runs (84 to 111 atoms): 4,850 to 6,161 s each on 16 vCPUs (AMD EPYC).", "PBEsol forces in two fields along the normal in VASP, after a rough warm-up in PBEsol, 2 runs (84 to 111 atoms): 472 to 997 s each on 16 vCPUs (AMD EPYC)."]}